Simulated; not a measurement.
{"material": "amorphous SiO₂/largely crystalline HfO₂ with an oxide layer of 75% Ta and 25% Pr", "family": "dipole layers between amorphous silica and largely crystalline hafnia", "design": {"dopant": "Pr", "codopant": "Ta", "share": 75}, "added_cations_1e14_per_cm2": {"Pr": 1.81, "Ta": 5.44}, "method": "Learned potentials made this structure. NEP89 quenched the two films, and PET-MAD relaxed them, and then, with every mass set to 25 u, melted the middle of the stack at 5000 K, held it at 3200 K for 4.5 ps, cooled it to 1400 K in 9 ps and then to 100 K, and relaxed it. r²SCAN in our DFT code at 500 eV (PAW, Γ point, dipole correction) then relaxed it for up to 12 steps, towards 0.12 eV/Å. Atoms tagged 0 stayed where the potentials put them, and those tagged 2 moved as one body. The undoped stacks' and crystalline oxides' values were calculated beforehand in our DFT code, with the same PAW files. A threshold shift is the vacuum step of a blank, which is the same stack with a layer of HfO₂, less this stack's. The learned potential is poor for open 4f shells, so it melted La in place of Pr, and only the DFT relaxation tells the two apart. There Pr is trivalent, with its 4f electrons held in the core, so their levels are left out of the gap.", "check_against_measurements": "This method missed its check: for six elements, differences between mean shifts were 0.32 V off, where 0.25 was allowed and predicting no change gives 0.44. That supports a large change's direction, and not its size. The other quantities are unchecked. No measured shift was compared for Pr.", "limits": "There is no silicon channel, gate metal or fixed charge, and the layer was put at the interface by hand. The potentials have no explicit long-range electrostatics. PET-MAD's energies favour large dipoles more than r²SCAN's do, so it probably exaggerates differences between layers. The slab's free faces can set its gap. The melt's height is fixed by an assumed volume for each oxide, which the added thickness mostly repeats.", "note": "This is one small glass. Its step scatters from glass to glass by 0.6 to 1.2 V, depending on the layer, so only the mean of many is a prediction. A state's shares are as our DFT code divides it among the atoms, and another division would give other shares.", "caution": "Some of these results are doubtful; see the notes after them.", "zero_of_the_shifts": "The blank only adds HfO₂ to HfO₂, which should shift nothing, yet its vacuum step lies 0.26 ± 0.05 V from that of the stack with no layer, for an unknown cause. So the zero of these shifts is unsure by about that much, and those from the blank were mostly more negative than the measured ones. This layer's mean shift is negative from the blank and positive from the stack with no layer, so the calculation doesn't show which way it moves a threshold.", "threshold_shift_of_all_cells_V": {"mean": -0.26, "standard_error": 0.074, "cells": 127, "mean_from_the_stack_with_no_layer": 0.009}, "r2SCAN": {"vacuum_step_hafnia_less_silica_eV": -0.653, "slab_gap_eV": 4.127, "highest_filled_state_shares": {"Si": 0.0, "O": 0.94, "Hf": 0.03, "Ta": 0.03, "Pr": 0.01}, "lowest_empty_state_shares": {"Si": 0.01, "O": 0.33, "Hf": 0.02, "Ta": 0.6, "Pr": 0.04}, "threshold_shift_V": -1.212, "largest_force_left_eV_per_angstrom": 0.267, "dopants": {"Pr": {"effective_coordination_number": 5.08, "oxygen_bond_angstrom": 2.378, "share_of_its_oxygens_on_Si": 0.27, "share_of_its_oxygens_on_Hf": 0.55}, "Ta": {"effective_coordination_number": 4.85, "oxygen_bond_angstrom": 1.924, "share_of_its_oxygens_on_Si": 0.46, "share_of_its_oxygens_on_Hf": 0.27}}, "Si_O_Si_bridges": 41, "oxygens_on_one_Si": 14, "O_O_bonds": 0}, "structure_from_the_learned_potentials": {"cell_angstrom": [10.5, 10.5, 30.0], "elements": "Si O O O O Si O Si O O O O O O O O Si O O O O Si Si O Si Si Si Si O O O O O O O O O Si O O O Si Si O O O Si O Si Si Si Si O O Si O O O O O O O Si Si O O Si Si O Si O O O O O O O Hf O O O O O O Hf Hf Hf Hf Hf Hf Hf O O Hf Hf Hf Hf Hf Hf Hf Hf Hf Hf O O O O O Hf O O O Hf O O Hf O O O O O O O O O O O O O Hf O O Hf O O O O O Hf O O O O O Ta O O Pr Ta O O O O Pr O Ta O O Ta Ta O O Ta O O O O O O O", "tags": "00000110011001011111111110001000100000011011111001110100100101001111111022111212111212111222212111111221221221112122111222122212221122221112211211111111111111111111111111", "positions_angstrom": [[9.438, 1.567, 7.48], [3.667, 6.087, 7.639], [10.252, 8.343, 5.859], [7.912, 2.169, 7.633], [0.241, 3.894, 8.761], [8.146, 9.597, 11.117], [5.181, 1.887, 13.779], [0.986, 3.529, 7.387], [6.335, 0.138, 7.394], [6.249, 5.714, 12.151], [3.939, 10.154, 13.601], [3.45, 8.221, 9.162], [4.907, 9.695, 5.502], [0.706, 1.518, 11.417], [9.073, 8.654, 8.358], [0.47, 3.538, 13.097], [10.196, 4.839, 12.557], [6.946, 2.036, 11.841], [1.488, 5.69, 9.941], [3.848, 7.709, 14.452], [6.903, 10.328, 10.384], [5.114, 6.625, 11.362], [6.754, 2.162, 13.462], [9.814, 4.57, 11.025], [10.484, 5.136, 9.675], [6.342, 1.71, 7.749], [2.511, 9.424, 8.572], [1.383, 8.343, 6.063], [6.406, 8.629, 14.609], [2.467, 2.821, 7.51], [5.47, 8.047, 7.443], [5.261, 2.635, 6.933], [6.97, 3.72, 13.904], [9.355, 0.16, 6.699], [1.267, 4.969, 6.713], [10.402, 2.577, 6.624], [9.43, 6.233, 9.099], [3.481, 10.419, 5.914], [10.253, 1.352, 8.874], [1.69, 10.275, 9.686], [5.368, 6.646, 9.74], [2.72, 5.62, 6.393], [4.065, 1.128, 12.898], [8.82, 5.329, 13.224], [5.921, 1.951, 9.313], [5.092, 8.109, 12.096], [1.072, 2.048, 12.901], [7.583, 8.795, 6.114], [6.082, 9.27, 6.579], [6.098, 1.196, 10.717], [3.877, 8.614, 13.074], [9.455, 7.747, 9.638], [2.229, 6.995, 5.629], [9.579, 10.212, 10.692], [9.071, 9.065, 6.77], [2.196, 9.582, 5.344], [0.502, 1.213, 14.184], [1.453, 8.596, 7.669], [3.56, 4.339, 5.726], [8.241, 8.034, 10.689], [3.37, 10.364, 7.554], [0.374, 7.925, 10.449], [4.518, 7.212, 8.451], [3.714, 2.834, 6.413], [7.687, 1.19, 14.338], [9.399, 8.506, 14.652], [7.434, 1.03, 17.208], [7.213, 5.272, 13.402], [2.695, 1.963, 12.983], [0.33, 0.573, 10.16], [4.624, 0.931, 11.381], [3.457, 1.497, 5.483], [0.252, 9.842, 22.63], [3.756, 2.068, 22.838], [5.48, 5.983, 20.763], [0.169, 8.716, 19.221], [5.583, 3.432, 21.006], [7.255, 0.596, 24.218], [5.536, 0.735, 20.674], [7.251, 9.842, 22.631], [7.244, 3.424, 19.033], [0.772, 6.08, 12.657], [0.279, 1.146, 18.963], [5.503, 7.003, 24.649], [7.201, 4.855, 20.52], [3.754, 0.594, 24.217], [9.068, 2.205, 19.379], [7.279, 10.01, 20.557], [1.979, 7.542, 19.265], [2.003, 8.433, 23.114], [9.004, 3.186, 23.134], [9.002, 4.56, 24.603], [2.004, 1.746, 24.654], [8.917, 7.481, 19.269], [5.503, 8.433, 23.114], [0.327, 10.218, 20.523], [2.08, 2.43, 18.921], [5.498, 2.21, 19.288], [5.473, 7.452, 19.242], [3.711, 4.93, 20.498], [3.728, 10.196, 20.55], [7.252, 5.852, 24.228], [3.752, 5.853, 24.228], [8.991, 5.959, 20.629], [9.002, 7.002, 24.649], [5.502, 9.807, 24.581], [1.911, 1.428, 16.865], [2.001, 4.56, 24.603], [5.504, 3.184, 23.135], [0.38, 6.204, 18.755], [7.078, 6.164, 18.839], [2.075, 0.811, 20.64], [0.253, 5.852, 24.227], [6.886, 6.12, 14.733], [3.751, 4.592, 22.649], [0.254, 0.596, 24.217], [9.008, 0.721, 20.778], [5.469, 8.687, 20.946], [10.484, 3.624, 18.934], [0.252, 4.594, 22.647], [5.503, 4.561, 24.602], [7.254, 4.594, 22.648], [2.051, 8.752, 20.967], [0.253, 2.071, 22.838], [9.006, 9.805, 24.582], [2.002, 7.002, 24.647], [3.803, 1.008, 18.736], [3.753, 7.316, 22.832], [0.252, 7.316, 22.83], [9.003, 8.431, 23.114], [3.702, 6.382, 19.004], [9.003, 3.449, 21.015], [2.005, 3.185, 23.134], [9.004, 1.745, 24.656], [7.253, 7.315, 22.831], [7.255, 2.07, 22.839], [4.99, 5.529, 16.331], [7.382, 0.836, 18.857], [0.265, 4.884, 20.517], [5.506, 1.745, 24.656], [2.004, 9.807, 24.582], [1.961, 3.504, 20.801], [8.898, 8.672, 21.01], [3.748, 9.841, 22.629], [1.785, 6.938, 11.362], [7.509, 10.16, 16.421], [1.942, 6.058, 20.763], [3.471, 9.96, 16.936], [7.896, 9.656, 14.568], [3.973, 3.492, 19.084], [0.621, 6.337, 15.884], [2.476, 8.494, 12.277], [5.254, 8.117, 17.082], [6.989, 4.332, 16.718], [0.148, 3.38, 15.871], [0.234, 1.484, 16.076], [7.946, 9.743, 12.678], [8.856, 1.869, 17.073], [0.358, 4.862, 17.087], [0.014, 8.156, 16.235], [8.981, 4.959, 17.19], [9.107, 7.752, 17.255], [5.334, 7.12, 15.522], [1.986, 4.074, 17.697], [6.112, 1.972, 17.069], [3.569, 6.136, 11.561], [7.228, 8.669, 19.084], [10.411, 10.135, 16.301], [1.797, 8.39, 17.135], [3.679, 8.916, 18.984]]}, "structure_after_r2SCAN": {"cell_angstrom": [10.5, 10.5, 30.0], "elements": "Si O O O O Si O Si O O O O O O O O Si O O O O Si Si O Si Si Si Si O O O O O O O O O Si O O O Si Si O O O Si O Si Si Si Si O O Si O O O O O O O Si Si O O Si Si O Si O O O O O O O Hf O O O O O O Hf Hf Hf Hf Hf Hf Hf O O Hf Hf Hf Hf Hf Hf Hf Hf Hf Hf O O O O O Hf O O O Hf O O Hf O O O O O O O O O O O O O Hf O O Hf O O O O O Hf O O O O O Ta O O Pr Ta O O O O Pr O Ta O O Ta Ta O O Ta O O O O O O O", "tags": "00000110011001011111111110001000100000011011111001110100100101001111111022111212111212111222212111111221221221112122111222122212221122221112211211111111111111111111111111", "positions_angstrom": [[9.438, 1.567, 7.48], [3.667, 6.087, 7.639], [10.252, 8.343, 5.859], [7.912, 2.169, 7.633], [0.241, 3.894, 8.761], [8.195, 9.667, 11.19], [5.31, 1.825, 13.78], [0.986, 3.529, 7.387], [6.335, 0.138, 7.394], [6.293, 5.778, 12.084], [3.942, 10.175, 13.584], [3.45, 8.221, 9.162], [4.907, 9.695, 5.502], [0.837, 1.653, 11.331], [9.073, 8.654, 8.358], [0.612, 3.66, 13.052], [10.218, 4.91, 12.569], [6.981, 2.124, 11.779], [1.486, 5.694, 9.944], [3.839, 7.703, 14.29], [7.001, 10.391, 10.352], [5.137, 6.67, 11.332], [6.849, 2.232, 13.402], [9.817, 4.595, 11.044], [10.481, 5.134, 9.683], [6.342, 1.71, 7.749], [2.511, 9.424, 8.572], [1.383, 8.343, 6.063], [6.556, 8.613, 14.686], [2.467, 2.821, 7.51], [5.47, 8.047, 7.443], [5.261, 2.635, 6.933], [6.929, 3.794, 13.849], [9.355, 0.16, 6.699], [1.267, 4.969, 6.713], [10.402, 2.577, 6.624], [9.43, 6.233, 9.099], [3.481, 10.419, 5.914], [10.253, 1.352, 8.874], [1.704, 10.295, 9.674], [5.386, 6.647, 9.71], [2.72, 5.62, 6.393], [4.137, 1.15, 12.899], [8.826, 5.369, 13.237], [5.9, 1.956, 9.295], [5.12, 8.183, 12.004], [1.151, 2.145, 12.84], [7.583, 8.795, 6.114], [6.082, 9.27, 6.579], [6.146, 1.222, 10.7], [3.883, 8.664, 12.965], [9.461, 7.756, 9.639], [2.229, 6.995, 5.629], [9.65, 10.296, 10.835], [9.071, 9.065, 6.77], [2.196, 9.582, 5.344], [0.438, 1.301, 14.028], [1.453, 8.596, 7.669], [3.56, 4.339, 5.726], [8.311, 8.104, 10.74], [3.37, 10.364, 7.554], [0.405, 7.963, 10.382], [4.518, 7.212, 8.451], [3.714, 2.834, 6.413], [7.929, 1.397, 14.255], [9.394, 8.5, 14.355], [6.975, 1.273, 17.112], [7.207, 5.349, 13.376], [2.774, 2.004, 13.01], [0.368, 0.623, 10.176], [4.684, 0.936, 11.383], [3.457, 1.497, 5.483], [-0.141, 10.128, 22.508], [3.364, 2.354, 22.717], [5.112, 6.258, 20.623], [-0.179, 8.934, 19.066], [5.205, 3.725, 20.889], [6.862, 0.882, 24.097], [5.121, 1.008, 20.563], [6.858, 10.128, 22.51], [6.843, 3.692, 18.917], [0.758, 6.187, 12.635], [-0.141, 1.367, 18.883], [5.11, 7.289, 24.528], [6.843, 5.134, 20.39], [3.362, 0.88, 24.096], [8.66, 2.453, 19.26], [6.873, 10.272, 20.436], [1.614, 7.776, 19.189], [1.61, 8.719, 22.993], [8.611, 3.472, 23.013], [8.609, 4.846, 24.482], [1.612, 2.032, 24.532], [8.511, 7.751, 19.076], [5.111, 8.719, 22.993], [-0.101, 10.436, 20.401], [1.656, 2.614, 18.886], [5.085, 2.491, 19.194], [5.1, 7.7, 19.098], [3.346, 5.196, 20.399], [3.328, 10.444, 20.424], [6.86, 6.138, 24.107], [3.36, 6.139, 24.107], [8.654, 6.249, 20.454], [8.61, 7.288, 24.528], [5.109, 10.093, 24.46], [1.356, 1.386, 16.703], [1.608, 4.846, 24.482], [5.112, 3.471, 23.014], [0.137, 6.382, 18.574], [6.743, 6.459, 18.735], [1.666, 1.044, 20.545], [-0.14, 6.138, 24.106], [6.746, 6.129, 14.693], [3.358, 4.879, 22.528], [-0.139, 0.882, 24.096], [8.584, 0.991, 20.667], [5.075, 8.955, 20.798], [10.142, 3.847, 18.851], [-0.141, 4.88, 22.526], [5.11, 4.847, 24.481], [6.861, 4.881, 22.527], [1.662, 9.006, 20.858], [-0.139, 2.357, 22.717], [8.613, 10.091, 24.461], [1.609, 7.288, 24.526], [3.384, 1.265, 18.619], [3.361, 7.602, 22.711], [-0.14, 7.602, 22.709], [8.611, 8.718, 22.993], [3.32, 6.623, 18.881], [8.607, 3.734, 20.884], [1.612, 3.471, 23.013], [8.612, 2.031, 24.535], [6.86, 7.602, 22.71], [6.862, 2.356, 22.718], [4.906, 5.826, 16.433], [6.948, 1.082, 18.757], [-0.108, 5.148, 20.408], [5.113, 2.031, 24.535], [1.612, 10.094, 24.461], [1.561, 3.76, 20.703], [8.534, 8.955, 20.854], [3.356, 10.127, 22.508], [1.796, 6.981, 11.324], [6.895, 10.486, 16.216], [1.566, 6.333, 20.679], [3.198, 10.246, 16.81], [7.958, 9.837, 14.63], [3.54, 3.737, 19.028], [0.348, 6.423, 15.782], [2.496, 8.586, 12.145], [4.91, 8.444, 16.965], [6.695, 4.416, 16.547], [-0.3, 3.496, 15.696], [-0.22, 1.627, 15.818], [7.807, 9.865, 12.718], [8.391, 2.119, 16.998], [0.012, 4.968, 17.0], [-0.252, 8.215, 16.019], [8.671, 5.141, 17.147], [8.777, 7.958, 17.051], [5.277, 7.353, 15.492], [1.611, 4.042, 17.458], [5.653, 2.235, 16.998], [3.588, 6.191, 11.546], [6.854, 8.95, 18.936], [9.511, 10.329, 15.909], [1.41, 8.784, 16.811], [3.261, 9.155, 18.852]]}, "notes_on_the_results": {"known_limit": "Where our DFT code holds a lanthanide's 4f shell in the core, it uses pslibrary's PAW files with an added f projector. That projector was set by agreement with VASP, so a repeat in VASP isn't wholly independent. "}, "run_times": ["melt and quench of 2 cells with the learned potential PET-MAD, 64 runs (170 atoms): 3,091 to 5,997 s each on 4 vCPUs (AMD EPYC, Intel Xeon).", "r²SCAN relaxation in our DFT code, 128 runs (170 atoms): 136 to 836 s each on 16 vCPUs (AMD EPYC, Intel Xeon).", "HSE06 single point in our DFT code, 4 runs (170 atoms): 491 to 578 s each on 16 vCPUs (AMD EPYC)."]}